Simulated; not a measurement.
{"formula": "Sr2CaBN3", "space_group": "P4/mmm", "property": "band gap", "method": {"name": "HSE06, without phonons or spin–orbit coupling, but for the values that name the coupling", "program": "dft", "known_error": "In our tests on 150 semiconductors to which it gave 1 to 4 eV, HSE06 missed the measured gap by 0.3 eV on average, and was up to about 1 eV too narrow in ionic ones."}, "structure": {"cell": {"a": 3.716, "c": 8.379}, "sites": [["Sr", "2g", 0, 0, 0.2849], ["Ca", "1c", 0.5, 0.5, 0], ["B", "1d", 0.5, 0.5, 0.5], ["N", "1a", 0, 0, 0], ["N", "2h", 0.5, 0.5, 0.3392]], "relaxed_in": "r²SCAN", "starting_structure": "a calculated one, made by putting other elements into a structure from the Materials Project or the Crystallography Open Database and relaxing it with the learned potential PET-OMat"}, "values": {"band_gap_eV": 1.7, "gap_type": "indirect, but nearly direct", "valence_top_at": "Z", "conduction_bottom_at": "Γ", "least_direct_gap_eV": 1.71, "least_direct_gap_at": "Γ", "band_gap_with_spin_orbit_eV": 1.68}, "ground_state": {"method": "r²SCAN", "program": "dft", "energy_above_hull_meV_per_atom": 18, "band_gap_eV": 1.24, "magnetic_order": "none"}, "notes_on_the_results": {"notes": ["The gap with spin–orbit coupling is HSE06's, less the 0.02 eV that the coupling takes from the gap in r²SCAN on this structure."]}, "run_times": {"this_property": ["HSE06 single point with band energies (7 atoms, 128 k-points, bands at 1 k-point): 12 s on 16 vCPUs (AMD EPYC).", "r²SCAN+SOC single point with band energies (7 atoms, 72 k-points, with a search for the band edges over many further k-points): 10 s on 16 vCPUs (AMD EPYC).", "Together these used 5.9 vCPU-minutes.", "Of these, the runs added for a study of the band edges with spin–orbit coupling (methods run: r²SCAN+SOC) used 2.7 vCPU-minutes.", "A calculation may also rest on runs that weren't added for it."]}}